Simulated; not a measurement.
{"formula": "AlAs", "space_group": "F-43m", "property": "the elastic constants, and the bulk, shear and Young's moduli", "method": {"name": "small strains, starting from the crystal as relaxed in MS2", "program": "VASP 6.6.1", "run_in": "MS2", "as_run": ["VASP strained the relaxed crystal, in MS2."], "in_general": "The cell is strained slightly along each independent direction, its atoms are relaxed, and the elastic constants are read from the stresses, in the ground state's own method and magnetic order. The moduli are Hill's means for a dense polycrystal at 0 K. They say how a perfect crystal gives at first, and nothing of when it yields or breaks. Our DFT code, VASP or ABINIT gives the forces and stresses, and our own scripts fit the constants to them. Outside our DFT code they also relax the atoms, and they correct VASP's stress for its cutoff."}, "notes": ["VASP strained the relaxed crystal, in MS2."], "values": {"bulk_modulus_in_GPa": 77, "shear_modulus_in_GPa": 45, "Young's_modulus_in_GPa": 114}, "structure": {"cell": {"a": 5.664}, "sites": [["Al", "4a", 0, 0, 0], ["As", "4c", 0.25, 0.25, 0.25]], "relaxed_in": "MS2", "starting_structure": "a measured one from the Crystallography Open Database"}, "notes_on_the_results": {"notes": ["Elastic constants in GPa (atoms relaxed under strains of about 1%): C₁₁ = 119, C₁₂ = 56.8, C₄₄ = 58.4.", "A polycrystal, by Hill's mean: bulk modulus 77.4 GPa, shear modulus 45.3 GPa, Young's modulus 114 GPa, Poisson's ratio 0.26."]}, "run_times": {"this_calculation": ["The learned potential PET-OMat, finite-difference Hessian to precondition DFT's relaxation, 2 runs (2 atoms): 10 to 11 s each on 4 vCPUs (AMD EPYC).", "VASP, MS2 relaxation in a fixed cell for the elastic constants, 2 runs (2 atoms, 7×7×7 k-mesh, 2 steps): 34 to 36 s each on 4 vCPUs (AMD EPYC).", "Together these used 6.1 vCPU-minutes."]}}